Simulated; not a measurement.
{"formula": "Ge7Si9", "space_group": "P1", "property": "band gap", "method": {"name": "HSE06, without phonons or spin–orbit coupling, but for the values that name the coupling", "program": "dft", "known_error": "In our tests on 150 semiconductors to which it gave 1 to 4 eV, HSE06 missed the measured gap by 0.3 eV on average, and was up to about 1 eV too narrow in ionic ones."}, "notes": ["HSE06's band edges were sought on its k-mesh, at points where the ground state's bands lie at or near their edges, and where its own levels pointed to a narrower gap. So a place that symmetry doesn't fix is usually taken from those bands, and is only rough.", "In our tests on 16 gaps under 4 eV, HSE06 with the coupling was 0.2 eV narrower than measured on average, and it can be 1 eV narrower in an ionic crystal.", "Coordinates of k are in the reciprocal axes of the conventional cell."], "structure": {"cell": {"a": 7.83, "b": 9.585, "c": 9.587, "alpha": 109.47, "beta": 90, "gamma": 90.01}, "sites": [["Ge", "1a", 0, 0, 0], ["Ge", "1a", 0, 0.4953, 0.4963], ["Ge", "1a", 0.2442, 0.8694, 0.6216], ["Ge", "1a", 0.2469, 0.622, 0.8729], ["Ge", "1a", 0.2491, 0.123, 0.6189], ["Ge", "1a", 0.4948, 0.2485, 0.9973], ["Ge", "1a", 0.4947, 0.739, 0.4906], ["Ge", "1a", 0.7432, 0.1229, 0.6226], ["Ge", "1a", 0.7436, 0.37, 0.3686], ["Ge", "1a", 0.7436, 0.8731, 0.8743], ["Ge", "1a", 0.7452, 0.1146, 0.3655], ["Ge", "1a", 0.7452, 0.618, 0.8718], ["Ge", "1a", 0.7479, 0.8673, 0.6185], ["Ge", "1a", 0.9973, 0.2507, 0.7508], ["Si", "1a", 0.0002, 0.9923, 0.2475], ["Si", "1a", 0.2445, 0.3745, 0.1251], ["Si", "1a", 0.2456, 0.6203, 0.1237], ["Si", "1a", 0.2468, 0.1185, 0.3669], ["Si", "1a", 0.2484, 0.3664, 0.3689], ["Si", "1a", 0.2484, 0.8731, 0.8729], ["Si", "1a", 0.4918, 0.991, 0.2424], ["Si", "1a", 0.4925, 0.4902, 0.4957], ["Si", "1a", 0.4924, 0.9968, 0.9976], ["Si", "1a", 0.495, 0.2493, 0.7468], ["Si", "1a", 0.4951, 0.4937, 0.7437], ["Si", "1a", 0.495, 0.7433, 0.2414], ["Si", "1a", 0.7465, 0.6215, 0.1236], ["Si", "1a", 0.7477, 0.3743, 0.1206], ["Si", "1a", 0.9972, 0.2521, 0.0023], ["Si", "1a", 0.997, 0.4986, 0.7472], ["Si", "1a", 0.9974, 0.7444, 0.4921], ["Si", "1a", 0.9972, 0.7447, 0.2454]], "relaxed_in": "r²SCAN", "starting_structure": "a calculated one from the Open Quantum Materials Database"}, "values": {"band_gap_eV": 1.05, "gap_type": "indirect", "valence_top_at": "Γ", "conduction_bottom_at": "near k = (0, 0.17, 0.17)", "least_direct_gap_eV": 1.1, "least_direct_gap_at": "Γ", "band_gap_with_spin_orbit_eV": 1.0}, "ground_state": {"method": "r²SCAN", "program": "dft", "energy_above_hull_meV_per_atom": 9, "band_gap_eV": 0.73, "magnetic_order": "none"}, "notes_on_the_results": {"notes": ["At their nearest, the two edges' k-points lie 0.19 Å⁻¹ apart.", "The gap with spin–orbit coupling is HSE06's, less the 0.05 eV that the coupling takes from the gap in r²SCAN on this structure."]}, "run_times": {"this_property": ["HSE06 single point with band energies (32 atoms, 18 k-points, bands at 8 k-points): 96 s on 32 vCPUs (AMD EPYC).", "r²SCAN+SOC single point with band energies (32 atoms, 24 k-points, with a search for the band edges over many further k-points): 3.9 min on 16 vCPUs (AMD EPYC).", "Together these used 1.9 vCPU-hours.", "Of these, the runs added for a study of the band edges with spin–orbit coupling (methods run: r²SCAN+SOC) used 62 vCPU-minutes.", "A calculation may also rest on runs that weren't added for it."]}}